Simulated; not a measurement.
{"formula": "Ag4HgCl7", "space_group": "P-1", "property": "plasma frequency and Fermi velocity", "method": {"name": "r²SCAN+rVV10", "program": "The DFT code and BoltzTraP2 26.3.1", "known_error": "In our tests on 28 metals, its plasma frequencies missed the measured ones by 13% in the median and were mostly too high, most of all in the magnets Fe and FeSn, at 1.7 and 2.6 times the measured."}, "notes": ["BoltzTraP2 interpolated the bands from 1178 irreducible k-points. The sums over the Fermi surface are at 300 K, without spin–orbit coupling. The plasma frequency is Drude's, unscreened. All electrons are taken to have one mean free path λ, which isn't calculated. Correlations that make electrons heavier are left out.", "The remaining notes are on the crystal's structure and ground state.", "By the formula's charges, there are holes on its Ag, its Hg or its anions, which r²SCAN+rVV10 may spread too far. So the real crystal may have moments or a gap, as most other salts with such holes do in our calculations."], "caution": "Some of these results are doubtful; see the notes after them.", "values": {"plasma_frequency_eV": 1.57, "rms_fermi_velocity_1e5_m_per_s": 2.5, "resistivity_times_mean_free_path_1e-16_ohm_m2": 54.4, "lowest_plasma_frequency_eV": 0.19, "highest_plasma_frequency_eV": 2.65, "resistivity_times_mean_free_path_along_best_axis_1e-16_ohm_m2": 19.7, "resistivity_times_mean_free_path_along_worst_axis_1e-16_ohm_m2": null}, "structure": {"cell": {"a": 3.79, "b": 6.516, "c": 11.859, "alpha": 77.38, "beta": 88.82, "gamma": 73.8}, "sites": [["Ag", "2i", 0.1465, 0.205, 0.5827], ["Ag", "2i", 0.4018, 0.6198, 0.7342], ["Hg", "1a", 0, 0, 0], ["Cl", "1h", 0.5, 0.5, 0.5], ["Cl", "2i", 0.0304, 0.3374, 0.783], ["Cl", "2i", 0.2092, 0.0936, 0.3604], ["Cl", "2i", 0.5039, 0.7651, 0.9294]], "relaxed_in": "r²SCAN+rVV10", "starting_structure": "a calculated one from the Alexandria database"}, "ground_state": {"method": "r²SCAN+rVV10", "program": "dft", "energy_above_hull_meV_per_atom": 9, "magnetic_order": "none"}, "notes_on_the_results": {"notes": ["The plasma frequency is 2.65 eV along a, 0.53 at 2° from the normal to the ac plane and 0.19 at 2° from c, with a root mean square of 1.57. On their own k-mesh, these sums have 0.34 states per eV and atom at the Fermi level.", "The resistivity times λ is 19.7 × 10⁻¹⁶ Ω m² along a, 248 at 6° from the normal to the ac plane and 2500 at 6° from c, with a harmonic mean of 54.4. A product of over 999 isn't given as a value, since it is only rough, and the k-mesh's noise can make it far too low.", "A plasma frequency under 0.2 eV may be mostly the k-mesh's noise.", "Its free electrons move almost only along one direction. Such a metal often opens a gap by a Peierls distortion, which needs a larger cell or less symmetry than the relaxation allows.", "The remaining notes are on the crystal's structure and ground state.", "The ground state's Fermi level lies about 0.3 eV below a gap of about 1.9 eV, with 1 hole between them for every 12 atoms."]}, "run_times": {"this_property": ["r²SCAN+rVV10 single point with band energies, 6 runs (12 atoms, 192 k-points): from 13 s (bands at 164 k-points) to 34 s (bands at 589 k-points) on 16 vCPUs, summing to 2.8 min.", "BoltzTraP2, band interpolation and Boltzmann transport, 3 runs (12 atoms, 4 bands): from 3 s (164 irreducible k-points) to 9 s (1,178 irreducible k-points) on 4 vCPUs (Intel Xeon), summing to 15 s.", "Together these used 45 vCPU-minutes."]}}